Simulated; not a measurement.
{"formula": "LaPdAu2Zn2", "space_group": "Cmmm", "property": "optical response and colour of a metal", "method": {"name": "r²SCAN", "program": "dft", "known_error": "In our tests on 21 metals, its reflectance near 633 nm missed the measured one by 4 percentage points in the median, but by 19 to 28 in copper, TiN and AuAl₂, and in an earlier test by 38 in VN."}, "notes": ["The spectrum is that of independent particles, without local fields or spin–orbit coupling. The free electrons' damping isn't calculated, but taken as 0.1 eV. The transitions between bands are smeared by 0.1 eV, and their lifetimes, which would smooth peaks and dips, are left out.", "A reflectance is a flat surface's at normal incidence, and the colour is that of its mirror reflection in daylight. They and ε are means over polarisations. The film is free-standing and has that mean ε, and the sunlight is AM1.5G. The sphere is far smaller than the wavelength, and a value for a range is a mean over photon energy.", "r²SCAN puts the filled d bands of Au too high, so any transitions from them begin too low, in a true metal by some tenths of an eV. r²SCAN misplaces the f levels of La, so the transitions from or to them are unreliable.", "The lowest plasmon is taken as the first energy at which ε₁ rises through zero with an ε₂ under 2, or under 5 if that zero is sharp. The strongest peak of energy loss can lie far higher. Over 8 eV ε₁ often grazes zero, so the plasmon can be many eV wide, and another zero could have counted. Its energy hasn't been tested against measurement."], "structure": {"cell": {"a": 5.351, "b": 9.684, "c": 4.436}, "sites": [["La", "2a", 0, 0, 0], ["Pd", "2c", 0.5, 0, 0.5], ["Au", "4i", 0, 0.3237, 0], ["Zn", "4f", 0.25, 0.25, 0.5]], "relaxed_in": "r²SCAN", "starting_structure": "a calculated one from the Open Quantum Materials Database"}, "values": {"unscreened_plasma_energy_of_free_electrons_eV": 5.57, "least_unscreened_plasma_energy_over_polarisations_eV": 4.56, "polarisation_of_plasmon_and_onset": "along c", "lowest_plasmon_eV": 9.27, "interband_onset_eV": null, "reflectance_percent": {"450 nm": 44, "550 nm": 49, "633 nm": 63, "650 nm": 65}, "permittivity_at_633_nm": {"ε1": -7.5, "ε2": 8.8}, "interband_ε2": {"0.5 eV": 92, "0.75 eV": 52, "1 eV": 26, "1.25 eV": 16, "1.5 eV": 14, "2 eV": 7.9, "3 eV": 9.8, "5 eV": 6.8}, "plasmonic_quality_−ε1/ε2_at_633_nm": 0.85, "colour_CIELAB": {"L*": 77, "a*": 7, "b*": 8, "C*": 10}, "sunlight_absorbed_by_an_opaque_piece_percent": 34, "daylight_through_a_10_nm_film_percent": 43, "width_of_hyperbolic_range_eV": 0.0, "absorption_of_a_small_sphere_in_water_um2_per_um3": {"400 to 700 nm": 25, "700 to 1350 nm": 4.7}, "mean_interband_ε2_from_800_to_2500_nm": 36}, "ground_state": {"method": "r²SCAN", "program": "dft", "energy_above_hull_meV_per_atom": 69, "magnetic_order": "none"}, "notes_on_the_results": {"notes": ["The free electrons' plasma energy is 5.57 eV (5.3 along a, 4.6 along b and 6.6 along c). The plasmon is given for light polarised along c, where the crystal conducts best. That polarisation's ε₁ first rises through zero at 3.92 eV, but with an ε₂ of 5.6 that is too damped to count as a plasmon. The lowest zero that is sharp, or has little loss, is the plasmon at 9.27 eV.", "Up to 8 eV, the mean ε₂ of the transitions between bands has a local peak of 9.9 at 2.9 eV. For light polarised along c, the ε₂ of the transitions between bands is already over 1 at 0.3 eV, the lowest energy that is looked at, so no onset is given. A clear window, in which it stays under 1 just above the plasmon, is looked for only where the plasmon lies under 5 eV.", "At 633 nm, by axis, ε is −4.4 + 8.4i along a, −6.9 + 11i along b and −11 + 6.7i along c. Depending on the polarisation, it reflects 53% along a, 60% along b and 76% along c, a contrast of 22 points by the unrounded values.", "The absorption of a small sphere of it in water has no strong, clear peak between 0.5 and 5 eV, but rises to 74 μm² per μm³ by 5 eV. The sphere's plasmon needs ε₁ near −3.5 and a small ε₂.", "From 3.42 eV to 4.50 eV, ε₁ is negative for one polarisation and positive for another, and that is the widest of several such stretches. But to count as hyperbolic it has to be larger in size than ε₂ in both, and no such range is 0.05 eV wide. Within that stretch it comes nearest at 4.32 eV, where ε is −0.29 + 10i along a, −1.3 + 7.2i along b and 1.8 + 8.1i along c."]}, "run_times": {"this_property": ["r²SCAN single point with independent-particle optics (6 atoms, 504 k-points, 252-point k-mesh for the optics, 98 bands, k·p interpolation between the k-points): 69 s on 4 vCPUs (AMD EPYC)."]}}